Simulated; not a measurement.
{"formula": "Bi2MoO6", "space_group": "Pca2_1", "property": "spin–orbit splittings at the band edges", "method": {"name": "r²SCAN with spin–orbit coupling", "program": "dft", "known_error": "In our tests on 11 semiconductors with no atom heavier than tellurium, r²SCAN's split-off energies were typically 5% under the measured ones (in Carrier and Wei, arXiv:cond-mat/0403409), while its gaps are usually too narrow, and its spin splittings have had only one test against measurement (Sakano et al., arXiv:1205.3005)."}, "notes": ["The bands, and so the gap, were made self-consistent with spin–orbit coupling, with no atom moved.", "Coordinates of k are in the reciprocal axes of the conventional cell."], "caution": "The crystal's structure or ground state is in some doubt; see the notes after the results.", "values": {"r²SCAN_gap_without_the_coupling_eV": 2.39, "r²SCAN_gap_with_the_coupling_eV": 2.39, "valence_top_at": "Γ", "conduction_bottom_at": "near k = (0.21, 0, 0)", "valence_spin_splitting_meV": 0, "valence_spin_splitting_coefficient_α_eV_Å": "under 0.05", "conduction_spin_splitting_meV": 46}, "measured": ["Measured: band gap 2.72 eV (Aurivillius layered, powder, 300 K, UV-Vis diffuse reflectance).", "Measured: band gap 2.64 eV (orthorhombic gamma (Aurivillius), powder, UV-visible diffuse reflectance).", "Measured: band gap 2.54 eV (orthorhombic Aurivillius, powder, UV-vis diffuse reflectance)."], "structure": {"cell": {"a": 5.54, "b": 16.318, "c": 5.551}, "sites": [["Bi", "4a", 0.0256, 0.0772, 0.0126], ["Bi", "4a", 0.0234, 0.5771, 0.5], ["Mo", "4a", 0.0073, 0.7496, 0.9806], ["O", "4a", 0.0723, 0.6431, 0.8836], ["O", "4a", 0.0816, 0.1445, 0.4004], ["O", "4a", 0.1973, 0.272, 0.7145], ["O", "4a", 0.2228, 0.7713, 0.6375], ["O", "4a", 0.2352, -0.0003, 0.7257], ["O", "4a", 0.2356, 0.4997, 0.211]], "relaxed_in": "r²SCAN", "starting_structure": "a measured one from the Crystallography Open Database"}, "ground_state": {"method": "r²SCAN", "program": "dft", "energy_above_hull_meV_per_atom": 0, "magnetic_order": "none"}, "notes_on_the_results": {"notes": ["Without the coupling, neither edge is a threefold level that lies clear of the other bands, so no split-off energy is given.", "Spins at the valence edge: the band's two branches lie within 1 meV of each other. Near Γ they have no splitting that is linear in k, or one with a coefficient under 0.05 eV Å.", "Spins at the conduction edge: the band's two branches lie 46 meV apart, with their spins along [0 1 0]. The edge is a valley away from the k-points at which time reversal makes them meet, so it has no linear coefficient. Of such points the band comes nearest to the edge at Γ, 80 meV higher, near which its branches part by 2αk, with α of 0.12 eV Å across [0 0 1] and next to nothing along it.", "The remaining notes are on the crystal's structure and ground state.", "Only estimates put some other structures of this formula higher, so one may still be lower. They rest partly on a stored DFT result in the DFT code's r²SCAN+rVV10, shifted by a fit to the scale of the DFT code's r²SCAN, and partly on a structure that a learned potential relaxed, and DFT didn't.", "Without spin–orbit coupling, a wide gap in r²SCAN of an oxide of Bi is typically within about 10% of the measured edge of absorption."]}, "run_times": {"this_property": ["r²SCAN+SOC single point with band energies (36 atoms, 18 k-points, with a search for the band edges over many further k-points): 3.6 min on 16 vCPUs (AMD EPYC)."]}}